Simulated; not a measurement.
{"formula": "ScIr3Si7", "space_group": "R-3c", "property": "shifts of the vibrations at Γ with pressure", "method": {"name": "harmonic modes at Γ, from force constants by perturbation theory in r²SCAN, in cells with 2% less and more volume, with the shape and atoms relaxed", "program": "The DFT code, with our own scripts for the modes and their slopes", "known_error": "In our only test on a metal, Sb, the slope was nearly twice the measured one, while in 14 insulators without moments, half of 62 measured slopes, all under 10 cm⁻¹ per GPa, were met within 0.4."}, "notes": ["A Grüneisen parameter is −d ln ν/d ln V, and a slope is that times the frequency over the bulk modulus, both at zero pressure and 0 K.", "In our tests, two codes' Grüneisen parameters differed by up to 0.15 for lines above 170 cm⁻¹, and mostly by up to 0.4 for those from 90 to 150, and none under 90 was compared. For a line near 90 cm⁻¹ that pressure softens fast, they were −5.9 and −4.4.", "In our tests on 20 non-magnetic metals in r²SCAN, 1.5 times the k-points along each axis changed the highest line's Grüneisen parameter by 3% or less in 18, and by 10 and 14% in the other two.", "The k-points can move a metal's low modes far: in our tests a denser mesh raised one by half in one metal, and made a large imaginary one real in another.", "The values leave out spin–orbit coupling."], "caution": "Some of these results are doubtful; see the notes after them.", "structure": {"cell": {"a": 7.522, "c": 19.907}, "sites": [["Sc", "6b", 0, 0, 0], ["Ir", "18e", 0.3238, 0, 0.25], ["Si", "6a", 0, 0, 0.25], ["Si", "36f", 0.0119, 0.2011, 0.1376]], "relaxed_in": "r²SCAN", "starting_structure": "a measured one from the Crystallography Open Database"}, "values": {"highest_mode_slope_cm-1_per_GPa": 3.7, "highest_mode_gruneisen_parameter": 1.59, "least_gruneisen_parameter_of_modes_from_50_cm-1": 0.46, "modes": [{"frequency_cm-1": 124, "symmetry": "Eg", "allowed_in": "Raman", "gruneisen_parameter": 0.8, "slope_cm-1_per_GPa": 0.5, "kinetic_energy_and_motion": "Ir 95%"}, {"frequency_cm-1": 124, "symmetry": "Eu", "allowed_in": "infrared", "gruneisen_parameter": 2.1, "slope_cm-1_per_GPa": 1.3, "kinetic_energy_and_motion": "Ir 69%, Sc 22%"}, {"frequency_cm-1": 134, "symmetry": "Eu", "allowed_in": "infrared", "gruneisen_parameter": 3.0, "slope_cm-1_per_GPa": 2.0, "kinetic_energy_and_motion": "Sc 47%, Ir 45%"}, {"frequency_cm-1": 137, "symmetry": "Eu", "allowed_in": "infrared", "gruneisen_parameter": 3.3, "slope_cm-1_per_GPa": 2.3, "kinetic_energy_and_motion": "Sc 85%"}, {"frequency_cm-1": 141, "symmetry": "Eg", "allowed_in": "Raman", "gruneisen_parameter": 1.0, "slope_cm-1_per_GPa": 0.7, "kinetic_energy_and_motion": "Ir 82%, Si 18%"}, {"frequency_cm-1": 144, "symmetry": "A2u", "allowed_in": "infrared", "gruneisen_parameter": 1.7, "slope_cm-1_per_GPa": 1.2, "kinetic_energy_and_motion": "Ir 95%"}, {"frequency_cm-1": 155, "symmetry": "A1g", "allowed_in": "Raman", "gruneisen_parameter": 1.4, "slope_cm-1_per_GPa": 1.1, "kinetic_energy_and_motion": "Ir 95%"}, {"frequency_cm-1": 157, "symmetry": "Eu", "allowed_in": "infrared", "gruneisen_parameter": 1.4, "slope_cm-1_per_GPa": 1.2, "kinetic_energy_and_motion": "Ir 70%, Sc 20%"}, {"frequency_cm-1": 158, "symmetry": "A2g", "allowed_in": "neither Raman nor infrared", "gruneisen_parameter": 0.6, "slope_cm-1_per_GPa": 0.5, "kinetic_energy_and_motion": "Ir 71%, Si 29%"}, {"frequency_cm-1": 160, "symmetry": "A1u", "allowed_in": "neither Raman nor infrared", "gruneisen_parameter": 1.7, "slope_cm-1_per_GPa": 1.4, "kinetic_energy_and_motion": "Ir 69%, Sc 23%"}, {"frequency_cm-1": 164, "symmetry": "Eg", "allowed_in": "Raman", "gruneisen_parameter": 1.5, "slope_cm-1_per_GPa": 1.3, "kinetic_energy_and_motion": "Ir 85%, Si 15%"}, {"frequency_cm-1": 167, "symmetry": "A1u", "allowed_in": "neither Raman nor infrared", "gruneisen_parameter": 2.5, "slope_cm-1_per_GPa": 2.2, "kinetic_energy_and_motion": "Sc 73%, Ir 23%"}, {"frequency_cm-1": 168, "symmetry": "A2u", "allowed_in": "infrared", "gruneisen_parameter": 2.2, "slope_cm-1_per_GPa": 1.9, "kinetic_energy_and_motion": "Sc 79%, Si 16%"}, {"frequency_cm-1": 171, "symmetry": "A2g", "allowed_in": "neither Raman nor infrared", "gruneisen_parameter": 2.04, "slope_cm-1_per_GPa": 1.8, "kinetic_energy_and_motion": "Ir 54%, Si 46%"}, {"frequency_cm-1": 178, "symmetry": "A2u", "allowed_in": "infrared", "gruneisen_parameter": 1.5, "slope_cm-1_per_GPa": 1.4, "kinetic_energy_and_motion": "Si 77%; stretches Si–Si"}, {"frequency_cm-1": 189, "symmetry": "Eg", "allowed_in": "Raman", "gruneisen_parameter": 0.46, "slope_cm-1_per_GPa": 0.5, "kinetic_energy_and_motion": "Si 75%, Ir 25%"}, {"frequency_cm-1": 197, "symmetry": "A2g", "allowed_in": "neither Raman nor infrared", "gruneisen_parameter": 1.39, "slope_cm-1_per_GPa": 1.4, "kinetic_energy_and_motion": "Ir 72%, Si 28%"}, {"frequency_cm-1": 200, "symmetry": "Eu", "allowed_in": "infrared", "gruneisen_parameter": 0.59, "slope_cm-1_per_GPa": 0.6, "kinetic_energy_and_motion": "Si 88%"}, {"frequency_cm-1": 222, "symmetry": "Eu", "allowed_in": "infrared", "gruneisen_parameter": 1.13, "slope_cm-1_per_GPa": 1.3, "kinetic_energy_and_motion": "Si 81%"}, {"frequency_cm-1": 222, "symmetry": "Eg", "allowed_in": "Raman", "gruneisen_parameter": 0.87, "slope_cm-1_per_GPa": 1.0, "kinetic_energy_and_motion": "Si 98%; stretches Si–Si"}, {"frequency_cm-1": 291, "symmetry": "A2u", "allowed_in": "infrared", "gruneisen_parameter": 2.29, "slope_cm-1_per_GPa": 3.4, "kinetic_energy_and_motion": "Si 97%; stretches Ir–Si"}, {"frequency_cm-1": 296, "symmetry": "A1g", "allowed_in": "Raman", "gruneisen_parameter": 1.85, "slope_cm-1_per_GPa": 2.8, "kinetic_energy_and_motion": "Si 100%; stretches Ir–Si and Si–Si"}, {"frequency_cm-1": 306, "symmetry": "A2g", "allowed_in": "neither Raman nor infrared", "gruneisen_parameter": 2.02, "slope_cm-1_per_GPa": 3.2, "kinetic_energy_and_motion": "Si 99%; stretches Ir–Si and Si–Si"}, {"frequency_cm-1": 315, "symmetry": "A1u", "allowed_in": "neither Raman nor infrared", "gruneisen_parameter": 2.18, "slope_cm-1_per_GPa": 3.5, "kinetic_energy_and_motion": "Si 95%; stretches Ir–Si"}, {"frequency_cm-1": 317, "symmetry": "Eg", "allowed_in": "Raman", "gruneisen_parameter": 1.83, "slope_cm-1_per_GPa": 3.0, "kinetic_energy_and_motion": "Si 98%; stretches Ir–Si"}, {"frequency_cm-1": 319, "symmetry": "Eu", "allowed_in": "infrared", "gruneisen_parameter": 1.95, "slope_cm-1_per_GPa": 3.2, "kinetic_energy_and_motion": "Si 95%; stretches Ir–Si"}, {"frequency_cm-1": 334, "symmetry": "Eg", "allowed_in": "Raman", "gruneisen_parameter": 1.82, "slope_cm-1_per_GPa": 3.1, "kinetic_energy_and_motion": "Si 97%; stretches Ir–Si"}, {"frequency_cm-1": 340, "symmetry": "Eu", "allowed_in": "infrared", "gruneisen_parameter": 1.78, "slope_cm-1_per_GPa": 3.1, "kinetic_energy_and_motion": "Si 97%; stretches Ir–Si"}, {"frequency_cm-1": 353, "symmetry": "A2u", "allowed_in": "infrared", "gruneisen_parameter": 1.66, "slope_cm-1_per_GPa": 3.0, "kinetic_energy_and_motion": "Si 87%; stretches Si–Si and Ir–Si"}, {"frequency_cm-1": 367, "symmetry": "A1g", "allowed_in": "Raman", "gruneisen_parameter": 1.06, "slope_cm-1_per_GPa": 2.0, "kinetic_energy_and_motion": "Si 100%; stretches Si–Si"}, {"frequency_cm-1": 368, "symmetry": "Eu", "allowed_in": "infrared", "gruneisen_parameter": 1.77, "slope_cm-1_per_GPa": 3.4, "kinetic_energy_and_motion": "Si 92%; stretches Ir–Si"}, {"frequency_cm-1": 371, "symmetry": "Eg", "allowed_in": "Raman", "gruneisen_parameter": 1.74, "slope_cm-1_per_GPa": 3.3, "kinetic_energy_and_motion": "Si 96%; stretches Ir–Si"}, {"frequency_cm-1": 372, "symmetry": "A1u", "allowed_in": "neither Raman nor infrared", "gruneisen_parameter": 1.06, "slope_cm-1_per_GPa": 2.0, "kinetic_energy_and_motion": "Si 97%; stretches Si–Si"}, {"frequency_cm-1": 383, "symmetry": "Eu", "allowed_in": "infrared", "gruneisen_parameter": 1.79, "slope_cm-1_per_GPa": 3.5, "kinetic_energy_and_motion": "Si 91%; stretches Ir–Si"}, {"frequency_cm-1": 385, "symmetry": "A2g", "allowed_in": "neither Raman nor infrared", "gruneisen_parameter": 1.43, "slope_cm-1_per_GPa": 2.8, "kinetic_energy_and_motion": "Si 98%; stretches Si–Si"}, {"frequency_cm-1": 395, "symmetry": "A2g", "allowed_in": "neither Raman nor infrared", "gruneisen_parameter": 1.19, "slope_cm-1_per_GPa": 2.4, "kinetic_energy_and_motion": "Si 99%; stretches Si–Si"}, {"frequency_cm-1": 397, "symmetry": "A1g", "allowed_in": "Raman", "gruneisen_parameter": 1.86, "slope_cm-1_per_GPa": 3.8, "kinetic_energy_and_motion": "Si 96%; stretches Ir–Si and Si–Si"}, {"frequency_cm-1": 404, "symmetry": "A2u", "allowed_in": "infrared", "gruneisen_parameter": 0.98, "slope_cm-1_per_GPa": 2.0, "kinetic_energy_and_motion": "Si 96%; stretches Si–Si"}, {"frequency_cm-1": 415, "symmetry": "A1u", "allowed_in": "neither Raman nor infrared", "gruneisen_parameter": 1.44, "slope_cm-1_per_GPa": 3.1, "kinetic_energy_and_motion": "Si 96%; stretches Ir–Si and Si–Si"}, {"frequency_cm-1": 423, "symmetry": "Eg", "allowed_in": "Raman", "gruneisen_parameter": 1.74, "slope_cm-1_per_GPa": 3.8, "kinetic_energy_and_motion": "Si 96%; stretches Ir–Si and Si–Si"}, {"frequency_cm-1": 448, "symmetry": "Eu", "allowed_in": "infrared", "gruneisen_parameter": 1.37, "slope_cm-1_per_GPa": 3.1, "kinetic_energy_and_motion": "Si 97%; stretches Ir–Si"}, {"frequency_cm-1": 454, "symmetry": "Eg", "allowed_in": "Raman", "gruneisen_parameter": 1.59, "slope_cm-1_per_GPa": 3.7, "kinetic_energy_and_motion": "Si 99%; stretches Si–Si and Ir–Si"}], "bulk_modulus_GPa": 195, "percent_change_of_axes_for_1_percent_of_volume": {"a": 0.33, "c": 0.34}}, "ground_state": {"method": "r²SCAN", "program": "dft", "energy_above_hull_meV_per_atom": 0, "magnetic_order": "none"}, "notes_on_the_results": {"notes": ["If it's really a metal, free electrons largely hide the infrared lines.", "A separate calculation of its harmonic spectrum, by frozen waves, found no imaginary mode at its own wavevectors."]}, "run_times": {"this_property": ["r²SCAN relaxation in a fixed cell, 5 runs (22 atoms, 320 k-points): from 11 s (2 steps) to 51 s (4 steps) on 16 vCPUs, summing to 2.2 min.", "r²SCAN DFPT Γ-point phonons with their ground state, 3 runs (22 atoms, 320 k-points): 27 to 58 min each on 16 vCPUs, summing to 2.4 h.", "Together these used 38 vCPU-hours."]}}